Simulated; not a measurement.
{"formula": "La3BiCu2O8", "space_group": "P4mm", "property": "magnetic ground state among collinear orders", "method": {"name": "r²SCAN+U (U = 3 eV on Cu)", "program": "dft", "known_error": "It can choose the wrong order, or give one to a crystal that really has none, and on three antiferromagnets of divalent Cu in our tests, r²SCAN with a U made the strongest coupling 1.3 to 1.9 times the measured one. Its competing phases and elements may have used any of our builds. Put on one zero, their energies agreed within 0.13 meV per atom in nine of ten, but about one magnetic run in fifty ended in another state."}, "notes": ["The moments are spins alone, and a site's is that within a sphere whose radius is about 0.4 of its atom's shortest bond.", "A label such as Cu1 counts that element's sites, in the structure's order.", "The values with spin–orbit coupling rest on a further run, with no atom moved and the spins started along c. All the others leave it out.", "In our tests on ten oxides and oxychlorides of divalent Cu, the gap in r²SCAN with a U missed measured ones by 0.4 eV on average, and was from 1.0 too narrow to 0.4 too wide.", "Where Cu is beyond divalent, the gap and the moments can be false: r²SCAN with a U gave both to LaCuO₃, whose films are paramagnetic metals (Wang et al., arXiv:2504.07369, 2025)."], "caution": "Some of these results are doubtful; see the notes after them.", "values": {"magnetic_order": "antiferromagnetic", "kind_of_order_is_decided_in_this_method": true, "net_moment_μB_per_formula_unit": 0.0, "site_moments_μB": {"Cu1": [0.56, -0.56], "Cu2": [0.55, -0.55]}, "with_spin_orbit": {"sizes_of_spin_moments_μB": {"Cu": 0.56}}, "without_it_on_the_same_k_points": {"sizes_of_spin_moments_μB": {"Cu": 0.56}}, "list_of_orders": [{"order": "the ground state's order (spins opposed in all of the Cu1–Cu1 pairs at 3.99 Å and all of the Cu2–Cu2 pairs at 3.99 Å)", "energy_meV_per_magnetic_atom": -119}, {"order": "spins opposed in half of the Cu1–Cu1 pairs at 3.99 Å (0.6 μB on only half of the Cu)", "energy_meV_per_magnetic_atom": -15.0}, {"order": "another order (0.4 μB on only half of the Cu)", "energy_meV_per_magnetic_atom": 0.0}, {"order": "parallel spins (0.5 μB on only half of the Cu)", "energy_meV_per_magnetic_atom": 0}]}, "structure": {"cell": {"a": 3.986, "c": 12.551}, "sites": [["La", "1a", 0, 0, 0], ["La", "1a", 0, 0, 0.2982], ["La", "1b", 0.5, 0.5, 0.5033], ["Bi", "1b", 0.5, 0.5, 0.7988], ["Cu", "1a", 0, 0, 0.6489], ["Cu", "1b", 0.5, 0.5, 0.1451], ["O", "2c", 0.5, 0, 0.1417], ["O", "2c", 0.5, 0, 0.3963], ["O", "2c", 0.5, 0, 0.6436], ["O", "2c", 0.5, 0, 0.8932]], "relaxed_in": "r²SCAN+U (U = 3 eV on Cu)", "starting_structure": "a calculated one, made by putting other elements into a structure from the Materials Project or the Crystallography Open Database and relaxing it with the learned potential PET-OMat"}, "ground_state": {"method": "r²SCAN+U", "program": "dft", "energy_above_hull_meV_per_atom": 40}, "notes_on_the_results": {"notes": ["By their coarse meshes of k-points, the list's energies can be several meV off.", "Spins are opposed in all of the Cu1–Cu1 pairs at 3.99 Å and in all of the Cu2–Cu2 pairs at 3.99 Å. The spins form alternating (110) layers, 2.8 Å apart. The pairs that O bridges at over 140° are Cu–O–Cu at 3.99 Å (176 to 178°), all opposed.", "This is the lowest state found from eight collinear starts. The list's distances and energies, per Cu, are from rougher runs with fewer k-points, on the structure relaxed from parallel spins. With the two compared states relaxed and with the full k-points, this state lies 136 meV per Cu below parallel spins. The list leaves out the state without moments, which lies at +21. In the list, the states at −15.0, 0.0 and 0 are metals.", "The electrons with a U may settle in several states, and this is the lowest that a search found in this cell.", "The ground state's band edges weren't searched for again with spin–orbit coupling, so its gap with that may be too wide."]}}